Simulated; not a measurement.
{"formula": "CuInGa4Te8", "space_group": "P-42m", "property": "phonon spectrum", "method": {"name": "harmonic phonons by finite displacements in r²SCAN+rVV10", "program": "The DFT code for the forces and phonopy 4.13 for the interpolation, with our own scripts for the force constants and sums", "known_error": "In our tests of r²SCAN on insulators without moments, the highest optical frequency at Γ, without any longitudinal shift, was typically 1.3% from the measured one (91 crystals) and the entropy at 298 K 1.2% (62), with nine in ten within about 6 and 4%, but one soft polar mode was 30% too low."}, "notes": ["The force constants are from frozen waves at 6 distinct wavevectors, on a superlattice that is at least 11 Å across.", "The LO–TO splitting is from Born charges and ε∞ found by perturbation theory with r²SCAN.", "The optical frequencies at Γ are without the shift of the longitudinal modes.", "The sums over the modes are given whether or not the crystal survives to each temperature, and leave out anharmonicity and thermal expansion.", "An instability between the calculated wavevectors could be missed, as could a weak one to a uniform strain.", "The Debye temperature is that of a Debye spectrum with the same mean frequency, and can lie far from the usual one, which rests on the sound waves.", "The dispersion's lines are in the reciprocal axes of the conventional cell, and run from Γ up to the wave that doubles the primitive cell. A point with * is interpolated, which is least sure for the lowest branches, and can make a real mode imaginary. At ζ = 0 the longitudinal modes have their shift for that direction.", "The values leave out spin–orbit coupling.", "The remaining notes are on the crystal's structure and ground state.", "r²SCAN+rVV10 puts Cu's and Ag's filled d levels too high, so such a compound's gap is typically 0.6 to 1.1 eV too narrow, and can close.", "With spin–orbit coupling a gap in r²SCAN+rVV10 is usually too narrow, so it needn't be nearer the real one than the gap without."], "values": {"has_imaginary_modes": false, "highest_frequency_cm-1": 237, "optical_frequencies_at_gamma_cm-1": [41, 41, 46, 46, 55, 55, 56, 66, 67, 70, 70, 74, 82, 82, 85, 107, 112, 128, 132, 137, 143, 152, 159, 159, 165, 165, 170, 170, 170, 183, 183, 192, 199, 204, 204, 211, 211, 227, 236], "highest_longitudinal_frequency_at_gamma_cm-1": 237, "frequencies_at_zone_boundary_cm-1": {"Z": [25, 25, 28, 28, 40, 40, 49, 49, 56, 56, 64, 67, 71, 71, 76, 81, 81, 82, 112, 114, 131, 132, 134, 139, 152, 159, 159, 165, 165, 170, 170, 175, 183, 183, 195, 197, 204, 204, 210, 210, 235, 237], "M": [32, 32, 36, 38, 38, 39, 48, 48, 51, 51, 51, 53, 67, 67, 80, 84, 91, 92, 123, 123, 132, 135, 135, 139, 152, 163, 164, 164, 164, 169, 174, 174, 176, 180, 204, 205, 210, 212, 212, 214, 216, 216], "A": [36, 36, 39, 40, 40, 43, 44, 46, 56, 56, 56, 59, 59, 59, 72, 76, 94, 101, 128, 128, 129, 131, 131, 137, 152, 163, 163, 164, 164, 169, 174, 174, 175, 182, 204, 206, 208, 214, 214, 214, 215, 215], "R": [40, 40, 49, 51, 56, 57, 59, 61, 65, 68, 68, 71, 72, 76, 77, 79, 85, 90, 107, 112, 114, 115, 125, 131, 147, 161, 167, 167, 168, 170, 175, 180, 181, 185, 199, 199, 201, 203, 209, 210, 216, 216], "X": [44, 44, 45, 45, 49, 51, 58, 59, 68, 70, 71, 74, 76, 76, 79, 81, 83, 86, 108, 112, 116, 116, 123, 130, 147, 161, 167, 167, 167, 170, 175, 180, 180, 187, 199, 201, 201, 203, 208, 208, 217, 219]}, "dispersion_cm-1": {"(ζ, 0, 0)": {"ζ = 0": [0, 0, 0, 41, 41, 46, 46, 55, 55, 56, 66, 67, 70, 70, 74, 82, 82, 85, 107, 112, 128, 132, 137, 143, 152, 159, 163, 165, 165, 170, 170, 174, 183, 183, 192, 199, 204, 211, 211, 216, 227, 236], "ζ = 1/4*": [26, 30, 41, 43, 46, 53, 57, 57, 62, 62, 65, 68, 69, 70, 75, 78, 84, 86, 108, 112, 124, 125, 130, 137, 149, 161, 166, 166, 166, 170, 173, 178, 181, 186, 193, 195, 205, 209, 213, 217, 218, 224], "ζ = 1/2": [44, 44, 45, 45, 49, 51, 58, 59, 68, 70, 71, 74, 76, 76, 79, 81, 83, 86, 108, 112, 116, 116, 123, 130, 147, 161, 167, 167, 167, 170, 175, 180, 180, 187, 199, 201, 201, 203, 208, 208, 217, 219]}, "(ζ, ζ, 0)": {"ζ = 0": [0, 0, 0, 41, 41, 46, 46, 55, 55, 56, 66, 67, 70, 70, 74, 82, 82, 85, 107, 112, 128, 132, 137, 143, 152, 159, 163, 165, 165, 170, 170, 174, 183, 183, 192, 199, 204, 211, 211, 216, 227, 236], "ζ = 1/4*": [26, 41, 42, 44, 44, 53, 54, 56, 59, 61, 61, 66, 68, 73, 77, 79, 84, 91, 111, 117, 124, 125, 127, 136, 150, 161, 165, 165, 167, 171, 175, 179, 179, 184, 196, 201, 205, 211, 212, 214, 215, 220], "ζ = 1/2": [32, 32, 36, 38, 38, 39, 48, 48, 51, 51, 51, 53, 67, 67, 80, 84, 91, 92, 123, 123, 132, 135, 135, 139, 152, 163, 164, 164, 164, 169, 174, 174, 176, 180, 204, 205, 210, 212, 212, 214, 216, 216]}, "(0, 0, ζ)": {"ζ = 0": [0, 0, 0, 41, 41, 46, 46, 55, 55, 56, 66, 67, 70, 70, 74, 82, 82, 88, 107, 112, 128, 132, 137, 143, 152, 159, 159, 165, 165, 170, 170, 174, 183, 183, 192, 199, 204, 204, 211, 211, 236, 237], "ζ = 1/4*": [14, 14, 21, 36, 36, 48, 48, 55, 55, 56, 59, 70, 70, 71, 72, 82, 82, 85, 109, 113, 129, 132, 136, 141, 152, 159, 159, 165, 165, 170, 170, 174, 183, 183, 193, 198, 204, 204, 211, 211, 236, 237], "ζ = 1/2": [25, 25, 28, 28, 40, 40, 49, 49, 56, 56, 64, 67, 71, 71, 76, 81, 81, 82, 112, 114, 131, 132, 134, 139, 152, 159, 159, 165, 165, 170, 170, 175, 183, 183, 195, 197, 204, 204, 210, 210, 235, 237]}}, "density_of_states": {"bin_width_cm-1": 20, "percent_of_modes": [0, 5, 16, 15, 6, 5, 9, 3, 17, 7, 15, 1]}, "mean_frequency_cm-1": 123, "mean_frequency_by_element_cm-1": {"Cu": 125, "In": 118, "Ga": 157, "Te": 107}, "debye_temperature_of_the_mean_frequency_K": 237, "widest_gap_cm-1": 6, "branch_groups": [{"branches": 25, "range_cm-1": [0, 153], "kinetic_energy_percent": {"Te": 73, "Ga": 15}}, {"branches": 17, "range_cm-1": [159, 237], "kinetic_energy_percent": {"Ga": 49, "Te": 34}}], "zero_point_energy_meV_per_atom": 23.0, "vibrational_free_energy_meV_per_atom": {"50 K": 22, "100 K": 15, "200 K": -12, "298 K": -50, "600 K": -212, "1000 K": -486}, "vibrational_entropy_J_per_K_mol_atoms": {"50 K": 7.5, "100 K": 18.0, "200 K": 32.7, "298 K": 42.2, "600 K": 59.3, "1000 K": 71.9}, "isochoric_heat_capacity_J_per_K_mol_atoms": {"50 K": 11.2, "100 K": 18.8, "200 K": 23.1, "298 K": 24.1, "600 K": 24.7, "1000 K": 24.9}, "isochoric_specific_heat_at_298_K_J_per_g_K": 0.228, "mean_on_site_force_constant_N_per_m": {"Cu": 68, "In": 119, "Ga": 118, "Te": 109}, "rms_displacement_along_one_axis_at_298_K_Å": {"Cu": 0.136, "In": 0.12, "Ga": 0.115, "Te": 0.112}, "rms_displacement_along_one_axis_at_0_K_Å": {"Cu": 0.053, "In": 0.043, "Ga": 0.046, "Te": 0.041}, "rms_displacement_by_axis_at_298_K_Å": {"Cu": {"c": 0.132, "perpendicular to c": 0.138}, "In": {"c": 0.114, "perpendicular to c": 0.123}, "Ga": {"c": 0.119, "perpendicular to c": 0.114}, "Te": {"c": 0.111, "perpendicular to c": 0.113}}}, "structure": {"cell": {"a": 5.932, "c": 12.141}, "sites": [["Cu", "1a", 0, 0, 0], ["In", "1b", 0.5, 0.5, 0.5], ["Ga", "4m", 0, 0.5, 0.2377], ["Te", "4n", 0.2207, 0.2207, 0.3743], ["Te", "4n", 0.2622, 0.2622, 0.8902]], "relaxed_in": "r²SCAN+rVV10", "starting_structure": "a calculated one, made by putting other elements into a structure from the Materials Project or the Crystallography Open Database and relaxing it with the learned potential PET-OMat"}, "ground_state": {"method": "r²SCAN+rVV10", "program": "dft", "energy_above_hull_meV_per_atom": 11, "magnetic_order": "none"}, "notes_on_the_results": {"notes": ["The zone's boundary is listed only where a wave doubles the cell. The softest mode there has 70% of its kinetic energy on Te and 19% on Ga, and moves the atoms mostly perpendicular to c. Cu moves furthest."]}, "run_times": {"this_property": ["r²SCAN+rVV10 single point (14 atoms, 128 k-points): 73 s on 4 vCPUs (Intel Xeon).", "r²SCAN+rVV10 single point, 57 runs: from 15 s (14 atoms, 128 k-points) to 4.0 min (28 atoms, 64 k-points) on 16 vCPUs, summing to 56 min.", "r²SCAN DFPT permittivity and Born charges with their ground state (14 atoms, 100 k-points, further k-points of its own for the field's response): 2.4 min on 16 vCPUs (Intel Xeon).", "phonopy, phonon spectrum and thermal properties from given force constants (14 atoms): 4 s on 4 vCPUs (Intel Xeon).", "phonopy, phonon density of states from given force constants (14 atoms): 2 s on 4 vCPUs (Intel Xeon).", "phonopy, phonon dispersion from given force constants (14 atoms): 3 s on 4 vCPUs (Intel Xeon).", "Together these used 16 vCPU-hours."]}}